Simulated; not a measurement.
{"formula": "Ti3Ir2In3", "space_group": "P-62m", "property": "Mössbauer parameters", "of": {"nucleus": "193Ir"}, "method": {"name": "r²SCAN", "program": "dft", "known_error": "These runs use's own PAW data, which differ from the ground state's."}, "notes": ["Spin–orbit coupling is left out, which can move the gradients at and beside Ir and In. In our tests it moved some heavy elements' by next to nothing, and Bi's in Bi₂Se₃ by over half."], "structure": {"cell": {"a": 7.338, "c": 3.03}, "sites": [["Ti", "3f", 0.4189, 0, 0], ["Ir", "2d", "1/3", "2/3", 0.5], ["In", "3g", 0.7649, 0, 0.5]], "relaxed_in": "r²SCAN", "starting_structure": "a calculated one, made by putting other elements into a structure from the Materials Project or the Crystallography Open Database and relaxing it with the learned potential PET-OMat"}, "values": {"sites": {"Ir": {"isomer_shift_mm_per_s": 1.41, "quadrupole_splitting_mm_per_s": 1.7, "Vzz_1e21_V_per_m2": 11.0, "asymmetry": 0, "Vzz_axis": "along c"}}}, "ground_state": {"method": "r²SCAN", "program": "dft", "energy_above_hull_meV_per_atom": 0, "magnetic_order": "none"}, "notes_on_the_results": {"notes": ["The parameters are for atoms at rest. Velocities are for the γ ray of 73 keV. The splitting has the sign of eQVzz, for the ground level's tabulated quadrupole moment Q of +751 mb (Stone, IAEA, INDC(NDS)-0833, 2021).", "By Löwdin's projections in the DFT code, Ir's d orbitals hold 8.00 electrons, and dxy + dx²−y² − (dxz + dyz)/2 − dz² is +0.12, with z along the axis of Vzz. These counts move charge from anions to cations, so they compare only between sites with like neighbours, and to about 0.03 electron. A positive imbalance makes Vzz more positive, but uneven p orbitals, which aren't counted, often outweigh it.", "The isomer shift is against Ir metal, from the density at the nucleus by a straight line that is fitted to the measured shifts of 7 sites. So few sites make the known error itself unsure, and five of them are complex ions, which we calculated in salts of our own choice."]}, "run_times": {"this_property": ["r²SCAN single point with electric field gradients (8 atoms, 3,267 k-points): 2.9 min on 4 vCPUs (Intel Xeon).", "r²SCAN single point with electric field gradients on a coarser k-mesh as a check (8 atoms, 1,701 k-points): 56 s on 4 vCPUs (Intel Xeon).", "r²SCAN single point (8 atoms, 784 k-points): 25 s on 4 vCPUs (AMD EPYC).", "Together these used 17 vCPU-minutes."]}}